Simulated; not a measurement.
{"formula": "MnMoO4", "space_group": "C2/m", "property": "band gap and magnetic moments under pressure", "method": {"name": "r²SCAN+U (U = 1.7 eV on Mn and 2.7 eV on Mo), from cells of slightly less and more volume with the shape and atoms relaxed, at 0 K", "program": "dft", "known_error": "In our tests of r²SCAN on nine mostly stiff crystals without moments, the gap's dE/d ln V was on average 1.0 eV from the measured one and its dE/dP 7 meV per GPa, though a soft crystal's error per GPa can be many times that, and those tests say nothing of a magnet's slopes."}, "notes": ["The remaining notes are on the crystal's structure and ground state.", "A real form can lie above another if it is made at high pressure or temperature. DFT can also misrank two forms, as r²SCAN puts rutile above anatase, and hcp Co above bcc.", "In our tests on oxides of divalent Mn or Ni, the gap in r²SCAN with a U was mostly too narrow, by up to 1.8 eV.", "r²SCAN+U can choose the wrong magnetic order, or give one to a crystal that really has none."], "caution": "Some of these results are doubtful; see the notes after them.", "values": {"gap_slope_with_pressure_meV_per_GPa": -80.4, "gap_slope_with_log_volume_eV": 6.86, "least_direct_gap_slope_with_log_volume_eV": 6.58, "log_moment_slope_with_log_volume": 0.11, "hydrostatic_bulk_modulus_GPa": 85.4}, "structure": {"cell": {"a": 10.531, "b": 9.528, "c": 7.174, "beta": 106.48}, "sites": [["Mn", "4g", 0, 0.1835, 0], ["Mn", "4i", 0.2058, 0, 0.3628], ["Mo", "4h", 0, 0.2501, 0.5], ["Mo", "4i", 0.2696, 0, 0.9057], ["O", "4i", 0.1424, 0, 0.0367], ["O", "4i", 0.1995, 0, 0.652], ["O", "8j", 0.0419, 0.1531, 0.3094], ["O", "8j", 0.1361, 0.348, 0.03], ["O", "8j", 0.1378, 0.3539, 0.6073]], "relaxed_in": "r²SCAN+U (U = 1.7 eV on Mn and 2.7 eV on Mo)", "starting_structure": "a measured one from the Crystallography Open Database"}, "ground_state": {"method": "r²SCAN+U", "program": "dft", "energy_above_hull_meV_per_atom": 17, "band_gap_eV": 2.66, "magnetic_order": "antiferromagnetic"}, "notes_on_the_results": {"notes": ["With 2% less and more volume (steps of 0.02 in ln V), and the shape and atoms relaxed, in the same magnetic order, the pressure changes by +1.78 and −1.63 GPa, which is a bulk modulus of 85.4 GPa. Each 1% of volume changes a by 0.27%, b by 0.40% and c by 0.23%, and the angles too.", "The r²SCAN+U gap changes by −141 meV when squeezed and by +133 meV when stretched, so dE/d ln V is 6.86 eV and dE/dP is −80.4 meV per GPa.", "The least direct gap changes by −132 meV when squeezed and by +131 meV when stretched, so its dE/d ln V is 6.58 eV and its dE/dP is −77.0 meV per GPa.", "The integral of the spin density's size, which is 0.82 μB per atom, changes by −0.23% when squeezed and by +0.21% when stretched, so d ln m/d ln V is 0.11.", "Its elastic constants didn't settle whether the structure is mechanically stable, and these results are for it with its symmetry kept.", "The remaining notes are on the crystal's structure and ground state.", "The crystal lies 17 meV per atom above another structure of this formula, one from the Materials Project in space group P2/c."]}, "run_times": {"this_property": ["r²SCAN+U relaxation in a fixed cell, 7 runs (48 atoms, 60 k-points, spin-polarised): from 1.7 min (3 steps) to 2.7 min (5 steps) on 16 vCPUs (AMD EPYC), summing to 16 min.", "r²SCAN+U single point with band energies, 3 runs (48 atoms, 60 k-points, bands at 36 k-points, spin-polarised): 61 to 79 s each on 16 vCPUs (AMD EPYC), summing to 3.5 min.", "Together these used 5.1 vCPU-hours."]}}